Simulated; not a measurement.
{"property": "hyperfine couplings of a paramagnetic defect, as ESR and ENDOR would see them", "host": "bixbyite In₂O₃", "formula": "In2O3", "defect": "an interstitial N", "symbol": "N_i", "charge": 1, "spin_S": "1", "method": "Every coupling is calculated by DFT, and not measured, in the plane-wave PAW program VASP 6.6.1 (a patched build), with the tensors as in Szász, Hornos, Marsman and Gali (Phys. Rev. B 88, 075202). Each is under its method's name: the screened hybrid HSE06; DD-PBE0, an unscreened hybrid with a share of 1/ε∞ = 0.232 of exact exchange (with ε∞ from r²SCAN in our DFT code); the meta-GGA r²SCAN; or the GGA PBEsol. With less exact exchange a trapped carrier tends to spread further. The cell has 160 sites, on r²SCAN's lattice from our DFT code, with the Γ point alone, a cutoff of 400 eV and the PAW files In_d, N and O. The starting structure and the spin came from an earlier search over sites, shapes and spins, in r²SCAN and HSE06 in our DFT code. HSE06 relaxed it at that spin, aiming at forces under 0.05 eV/Å. Each method was then made self-consistent at that one structure and spin, from HSE06's orbitals. The contact term includes VASP's perturbative term for the core's polarisation at N and O, which VASP finds with a GGA's potential in every method. It leaves out the frozen core's polarisation at In. The calculation is scalar-relativistic, with no spin–orbit coupling, and so has no g shift and no orbital term. It has no vibrations either. Nuclear spins, moments and abundances are from EasySpin's table, after Stone (IAEA INDC(NDS)-0658 and 0650).", "lab_check": "For nuclei other than transition-metal guests' own, the method passed its check against 73 measured couplings of 45 centres: HSE06's median error in a coupling's size was 7%, with 65 within 30%. DD-PBE0's was 7%, r²SCAN's 10% and PBEsol's 19%. HSE06's median error in 16 measured quadrupole couplings' sizes was 8%, and 58 of 71 centres had the point group of their source's model. Signs weren't checked, and many of the measured values were read from abstracts or from others' tables. Another 8 measured centres have no finished calculation.", "known_error": "In tests in HSE06 on a few centres, the largest coupling of the atom with the most spin changed by up to 7% in a cell twice as large (5 centres, in SiC, AlN, Si₃N₄ and HfO₂), by up to 3% with a higher cutoff and finer grids (9 centres), and by under 1% when relaxed further (10). In the first two of those tests, weaker couplings changed by up to 11% and 6%. All of those were at the Γ point. For five more centres in smaller cells of InGaZnO₄, In₂O₃ and ZnO, three of them at a mean-value point, the higher cutoff and finer grids changed none by over 4%. In narrower gaps the spin reaches further, and the errors are larger: for Se⁺ in Si, in PBEsol, 512 sites on a mesh changed the nearest Si's coupling by about 20%, and a weaker one by over a factor of two. Each PAW file was tested on a few small radicals or free ions, against all-electron X2C in PySCF in the same functional, with the coupling's operator by our own code. Each isotope below has VASP's error in a for the worst test with s-like spin, and for the worst with pure p or d spin, whose a comes from polarisation alone, where there was such a test. Those errors are percentages of the all-electron HSE06 value, and a positive one lies on the side away from zero. With p or d spin, much of r²SCAN's and PBEsol's difference from HSE06 in a is this error in the core's treatment, so b and the atoms' spins compare the functionals more fairly. The field gradients weren't tested in that way. Quadrupole couplings of B, Zn, Ga, Ge and In may be somewhat off. Searching 47 defects again, with three times the random moves, found a state that was over 0.1 eV lower at 5 of their 154 stable charges (3%), all in oxides.", "definitions": "Couplings are for H = S·A·I, with the state's whole spin S, and include the sign of the isotope's magnetic moment. The isotropic part a is the contact term. The axial part b is half of the dipolar principal value of largest size, so an axial tensor has a + 2b along its axis and a − b across it. At g = 2, 28.0 MHz splits a line by 1 mT. Vzz is the electric field gradient's principal value of largest size, and η is |Vxx − Vyy|/|Vzz|. In the methods other than HSE06, b and Vzz are from the principal values whose axes lie nearest to HSE06's. An atom's spin is the net spin, in electrons, of all the space that is nearer to it than to any other atom, so a vacancy's is shared among its neighbours. The parts by angular momentum are those within its PAW sphere, which misses much of a diffuse orbital and can take in some of a neighbour's. Places are in Å from the defect's middle. They and the axes are in the Cartesian frame of the primitive cell below. A small v is a vacancy.", "structure_in_HSE06": {"in_words": "One N lies 0.36 Å from a 4-fold site of O, with 1 O at 1.25 Å and 3 In at 2.25 to 2.42 Å. One O lies between the sites, with 1 N at 1.25 Å, 2 In at 2.19 to 2.36 Å and 3 O at 2.59 to 2.79 Å. Those two atoms are 1.25 Å apart.", "atoms_as_element_x_y_z_spin": ["N -0.30 0.54 -0.09 1.13", "O 0.30 -0.54 0.09 0.62", "In 1.88 -0.47 1.60 0.01", "In -0.95 2.00 1.49 0.02", "In -1.08 -0.83 -1.81 0.01", "In 1.32 1.92 -1.23 0.02", "O -1.95 -1.81 -0.10 0.01", "O 0.54 -1.91 2.38 0.01", "O 0.47 0.48 -2.70 0.03", "O 0.49 3.16 0.38 0.04", "O 2.71 0.86 -0.01 0.01", "O 2.79 -1.92 0.40 0.00", "O 0.48 0.87 2.70 0.02", "O -2.28 2.83 -0.06 0.01", "O 0.38 -2.31 -2.38 0.00", "O -2.31 0.86 -2.36 0.02"]}, "spin_on_all_atoms_by_element": {"HSE06": {"In": 0.06, "N": 1.13, "O": 0.81}, "DD-PBE0": {"In": 0.07, "N": 1.12, "O": 0.81}, "r²SCAN": {"In": 0.06, "N": 1.1, "O": 0.84}, "PBEsol": {"In": 0.09, "N": 1.02, "O": 0.89}}, "isotopes": {"¹⁷O": {"I": "5/2", "γ/2π_MHz/T": -5.774, "Q_barn": -0.0256, "natural_abundance_percent": 0.038, "tests_on_radicals": {"with s-like spin": {"all_electron_a_in_HSE06_MHz": -275, "VASP's_error_percent": {"HSE06": 3, "r²SCAN": 15, "PBEsol": 6}}, "with pure p spin": {"all_electron_a_in_HSE06_MHz": -58.8, "VASP's_error_percent": {"HSE06": 5, "r²SCAN": 69, "PBEsol": 19}}, "VASP's_error_in_b_in_HSE06_percent": 2}}, "¹⁴N": {"I": "1", "γ/2π_MHz/T": 3.078, "Q_barn": 0.02044, "natural_abundance_percent": 99.632, "tests_on_radicals": {"with s-like spin": {"all_electron_a_in_HSE06_MHz": 127, "VASP's_error_percent": {"HSE06": 2, "r²SCAN": 13, "PBEsol": 5}}, "with pure p spin": {"all_electron_a_in_HSE06_MHz": 26.2, "VASP's_error_percent": {"HSE06": 6, "r²SCAN": 67, "PBEsol": 22}}, "VASP's_error_in_b_in_HSE06_percent": 3}}, "¹¹⁵In": {"I": "9/2", "γ/2π_MHz/T": 9.386, "Q_barn": 0.77, "natural_abundance_percent": 95.71, "tests_on_radicals": {"with s-like spin": {"all_electron_a_in_HSE06_MHz": 3007, "VASP's_error_percent": {"HSE06": -3, "r²SCAN": 0, "PBEsol": 1}}, "with pure p spin": {"all_electron_a_in_HSE06_MHz": -489, "VASP's_error_percent": {"HSE06": -3, "r²SCAN": 2, "PBEsol": -2}}, "VASP's_error_in_b_in_HSE06_percent": 0}}}, "about_the_shells": "No symmetry was imposed on the runs. The approximate point group has those of the crystal's operations that keep the nearby atoms within 0.07 Å (0.2 Å in a flexible network, if its bonds match), and the main spins and their couplings within 15%, in HSE06 or on a mesh if one was run. Spins and tensors are averaged over it, since the supercell and its k-point often have less symmetry than the defect. Where they split like nuclei by more than that, the group found is too low. A shell is the nuclei of one element that lie about as far from the defect's middle and whose principal values match within about 5% of the largest, by symmetry or by chance. Its values are their mean, and its place, neighbours and axis are those of one of them. Only the defect's own atoms, those with the most spin and the most strongly coupled are given, and none that lies nearly as close to the defect's image in the next cell. The values are for one frozen structure, whose spin can be gathered on fewer atoms than ESR finds. A real centre that hops or tunnels between like distortions shows their average, and one on another of the host's sites may differ.", "approximate_point_group": "C1", "shells": [{"nucleus": "¹⁷O", "count": 1, "role": "the defect's own", "place_Å": "0.30 -0.54 0.09", "from_the_nearest_atom_with_the_most_spin_Å": 1.25, "neighbours": "1 N at 1.25 Å and 2 In at 2.19 to 2.36 Å", "spin_on_each_atom": {"HSE06": 0.619, "DD-PBE0": 0.619, "r²SCAN": 0.608, "PBEsol": 0.601}, "spin_in_its_sphere_in_HSE06": {"s": 0.01, "p": 0.507}, "isotropic_a_MHz": {"HSE06": -28.8, "DD-PBE0": -27.2, "r²SCAN": -41.1, "PBEsol": -11.5}, "core's_part_of_a_in_HSE06_MHz": 47.0, "axial_b_MHz": {"HSE06": 29.0, "DD-PBE0": 28.9, "r²SCAN": 28.3, "PBEsol": 26.8}, "principal_values_in_HSE06_MHz": [-64.8, -50.7, 29.1], "axis_of_b_in_HSE06": "-0.49 0.86 -0.10", "quadrupole_coupling_eQVzz/h_MHz": {"HSE06": -7.04, "DD-PBE0": -7.04, "r²SCAN": -7.18, "PBEsol": -6.76}, "η_in_HSE06": 0.34}, {"nucleus": "¹⁴N", "count": 1, "role": "the defect's own and the one with the most spin in HSE06", "place_Å": "-0.30 0.54 -0.09", "neighbours": "1 O at 1.25 Å and 3 In at 2.25 to 2.42 Å", "spin_on_each_atom": {"HSE06": 1.13, "DD-PBE0": 1.125, "r²SCAN": 1.101, "PBEsol": 1.025}, "spin_in_its_sphere_in_HSE06": {"s": 0.026, "p": 0.761}, "isotropic_a_MHz": {"HSE06": 17.4, "DD-PBE0": 16.6, "r²SCAN": 31.8, "PBEsol": 11.3}, "core's_part_of_a_in_HSE06_MHz": -31.1, "axial_b_MHz": {"HSE06": -16.3, "DD-PBE0": -16.2, "r²SCAN": -16.1, "PBEsol": -14.2}, "principal_values_in_HSE06_MHz": [35.5, 31.8, -15.1], "axis_of_b_in_HSE06": "-0.48 0.87 -0.12", "quadrupole_coupling_eQVzz/h_MHz": {"HSE06": 1.78, "DD-PBE0": 1.79, "r²SCAN": 2.05, "PBEsol": 1.9}, "η_in_HSE06": 0.39}, {"nucleus": "¹¹⁵In", "count": 1, "place_Å": "-0.95 2.00 1.49", "from_the_nearest_atom_with_the_most_spin_Å": 2.25, "neighbours": "5 O at 2.08 to 2.20 Å and 1 N at 2.25 Å", "spin_on_each_atom": {"HSE06": 0.024, "DD-PBE0": 0.024, "r²SCAN": 0.023, "PBEsol": 0.029}, "spin_in_its_sphere_in_HSE06": {"s": 0.002, "p": 0.01, "d": 0.015}, "isotropic_a_MHz": {"HSE06": 18.2, "DD-PBE0": 19.5, "r²SCAN": 18.4, "PBEsol": 59.9}, "axial_b_MHz": {"HSE06": 10.8, "DD-PBE0": 10.8, "r²SCAN": 10.0, "PBEsol": 10.8}, "principal_values_in_HSE06_MHz": [39.8, 7.93, 6.94], "axis_of_b_in_HSE06": "-0.26 0.72 0.64", "quadrupole_coupling_eQVzz/h_MHz": {"HSE06": 163, "DD-PBE0": 163, "r²SCAN": 153, "PBEsol": 155}, "η_in_HSE06": 0.3}, {"nucleus": "¹¹⁵In", "count": 1, "place_Å": "-1.08 -0.83 -1.81", "from_the_nearest_atom_with_the_most_spin_Å": 2.33, "neighbours": "6 O at 2.09 to 2.36 Å and 1 N at 2.33 Å", "spin_on_each_atom": {"HSE06": 0.01, "DD-PBE0": 0.01, "r²SCAN": 0.01, "PBEsol": 0.014}, "spin_in_its_sphere_in_HSE06": {"s": -0.003, "p": -0.002, "d": 0.009}, "isotropic_a_MHz": {"HSE06": -31.3, "DD-PBE0": -30.0, "r²SCAN": -31.1, "PBEsol": -7.92}, "axial_b_MHz": {"HSE06": 3.69, "DD-PBE0": 3.71, "r²SCAN": 3.37, "PBEsol": 3.84}, "principal_values_in_HSE06_MHz": [-36.1, -33.9, -23.9], "axis_of_b_in_HSE06": "-0.17 0.83 0.54", "quadrupole_coupling_eQVzz/h_MHz": {"HSE06": 137, "DD-PBE0": 137, "r²SCAN": 132, "PBEsol": 135}, "η_in_HSE06": 0.61}, {"nucleus": "¹¹⁵In", "count": 1, "place_Å": "1.88 -0.47 1.60", "from_the_nearest_atom_with_the_most_spin_Å": 2.94, "neighbours": "6 O at 2.07 to 2.25 Å", "spin_on_each_atom": {"HSE06": 0.011, "DD-PBE0": 0.011, "r²SCAN": 0.011, "PBEsol": 0.014}, "spin_in_its_sphere_in_HSE06": {"s": 0.002, "p": 0.006, "d": 0.007}, "isotropic_a_MHz": {"HSE06": 24.4, "DD-PBE0": 25.2, "r²SCAN": 29.6, "PBEsol": 42.2}, "axial_b_MHz": {"HSE06": 5.64, "DD-PBE0": 5.71, "r²SCAN": 5.6, "PBEsol": 6.31}, "principal_values_in_HSE06_MHz": [35.7, 19.1, 18.5], "axis_of_b_in_HSE06": "0.71 -0.09 0.70", "quadrupole_coupling_eQVzz/h_MHz": {"HSE06": 254, "DD-PBE0": 254, "r²SCAN": 241, "PBEsol": 243}, "η_in_HSE06": 0.37}, {"nucleus": "¹¹⁵In", "count": 1, "place_Å": "1.32 1.92 -1.23", "from_the_nearest_atom_with_the_most_spin_Å": 2.42, "neighbours": "5 O at 2.07 to 2.22 Å and 1 N at 2.42 Å", "spin_on_each_atom": {"HSE06": 0.019, "DD-PBE0": 0.019, "r²SCAN": 0.019, "PBEsol": 0.026}, "spin_in_its_sphere_in_HSE06": {"s": 0.002, "p": 0.007, "d": 0.01}, "isotropic_a_MHz": {"HSE06": 17.4, "DD-PBE0": 19.0, "r²SCAN": 26.5, "PBEsol": 75.0}, "axial_b_MHz": {"HSE06": 7.87, "DD-PBE0": 7.93, "r²SCAN": 7.55, "PBEsol": 8.49}, "principal_values_in_HSE06_MHz": [33.2, 10.1, 9.01], "axis_of_b_in_HSE06": "0.68 0.57 -0.46", "quadrupole_coupling_eQVzz/h_MHz": {"HSE06": 138, "DD-PBE0": 138, "r²SCAN": 134, "PBEsol": 137}, "η_in_HSE06": 0.68}, {"nucleus": "¹⁷O", "count": 1, "place_Å": "0.49 3.16 0.38", "from_the_nearest_atom_with_the_most_spin_Å": 2.78, "neighbours": "4 In at 2.16 to 2.26 Å", "spin_on_each_atom": {"HSE06": 0.039, "DD-PBE0": 0.04, "r²SCAN": 0.045, "PBEsol": 0.052}, "spin_in_its_sphere_in_HSE06": {"s": 0.002, "p": 0.034}, "isotropic_a_MHz": {"HSE06": -6.7, "DD-PBE0": -6.65, "r²SCAN": -7.64, "PBEsol": -6.85}, "core's_part_of_a_in_HSE06_MHz": 2.82, "axial_b_MHz": {"HSE06": -2.2, "DD-PBE0": -2.2, "r²SCAN": -2.49, "PBEsol": -2.57}, "principal_values_in_HSE06_MHz": [-11.1, -5.91, -3.09], "axis_of_b_in_HSE06": "0.07 0.99 0.09", "quadrupole_coupling_eQVzz/h_MHz": {"HSE06": 2.1, "DD-PBE0": 2.1, "r²SCAN": 2.04, "PBEsol": 1.99}, "η_in_HSE06": 0.39}, {"nucleus": "¹⁷O", "count": 1, "place_Å": "0.47 0.48 -2.70", "from_the_nearest_atom_with_the_most_spin_Å": 2.72, "neighbours": "4 In at 2.17 to 2.23 Å", "spin_on_each_atom": {"HSE06": 0.032, "DD-PBE0": 0.032, "r²SCAN": 0.036, "PBEsol": 0.042}, "spin_in_its_sphere_in_HSE06": {"s": 0.001, "p": 0.027}, "isotropic_a_MHz": {"HSE06": -4.02, "DD-PBE0": -3.98, "r²SCAN": -4.76, "PBEsol": -4.28}, "core's_part_of_a_in_HSE06_MHz": 2.26, "axial_b_MHz": {"HSE06": -2.41, "DD-PBE0": -2.42, "r²SCAN": -2.63, "PBEsol": -2.7}, "principal_values_in_HSE06_MHz": [-8.83, -2.22, -1.0], "axis_of_b_in_HSE06": "-0.21 0.31 0.93", "quadrupole_coupling_eQVzz/h_MHz": {"HSE06": -1.42, "DD-PBE0": -1.42, "r²SCAN": -1.37, "PBEsol": -1.33}, "η_in_HSE06": 0.99}], "zero_field_splitting": {"about": "It's for H = D(Sz² − S(S+1)/3) + E(Sx² − Sy²), and has only the electrons' magnetic dipole interaction, in one spin-polarised determinant. That leaves out spin–orbit coupling, which matters beside heavier atoms, or where two spins share one atom or a diatomic. It isn't corrected for spin contamination, which can change it by tens of per cent. A D or an E under about 150 MHz can be wholly the supercell's, and where E is near D/3, D's sign means little. Unless symmetry makes it zero, a small E beside a large D is rough, and is given only as a bound. It missed its check against 8 measured centres in diamond, SiC and h-BN: HSE06's median error in D's size was 42%, with 6 too large, and PBEsol's was 23%.", "D_MHz": {"HSE06": 33944, "DD-PBE0": 33636, "r²SCAN": 33448, "PBEsol": 26963}, "size_of_E_MHz": {"HSE06": "under 570", "DD-PBE0": "under 570"}, "axis_in_HSE06": "-0.48 0.87 -0.11"}, "agreement_between_methods": {"about": "Each is against HSE06. The overlap is 1 − Σ|s − s′|/Σ(|s| + |s′|) over all atoms, and is 1 where their spins are the same. The counts and the mean are over the shells above that have a principal value of 5 MHz or more in HSE06, and the mean is of the changes' sizes, in the principal value whose axis lies nearest to that of HSE06's largest. DD-PBE0 has nearly HSE06's share of exact exchange in this host, so their agreement is little test.", "DD-PBE0": {"overlap_of_the_atoms'_spins": 1.0, "shells_with_the_same_sign_of_a": "8 of 8", "same_strongest_shell": true, "mean_change_in_the_largest_principal_value_percent": 3}, "r²SCAN": {"overlap_of_the_atoms'_spins": 0.98, "shells_with_the_same_sign_of_a": "8 of 8", "same_strongest_shell": true, "mean_change_in_the_largest_principal_value_percent": 16}, "PBEsol": {"overlap_of_the_atoms'_spins": 0.94, "shells_with_the_same_sign_of_a": "8 of 8", "same_strongest_shell": false, "mean_change_in_the_largest_principal_value_percent": 59}}, "host_crystal": {"space_group": "Ia-3", "primitive_cell_Å": ["5.0785 5.0785 5.0785", "5.0785 -5.0785 -5.0785", "-5.0785 5.0785 -5.0785"], "supercell_matrix": [[-1, 1, 0], [-1, -1, -2], [-1, -2, -1]], "nearest_image_Å": 14.4}, "run_times": ["a rough start in PBEsol or PBEsol+U, an HSE06 relaxation, and the couplings in HSE06 and then in the three other methods, in VASP (161 atoms): 12,124 s on 32 vCPUs (Intel Xeon)."]}